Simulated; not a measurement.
{"formula": "C30H28O4S4", "space_group": "P-1", "property": "electric field gradients and quadrupole couplings", "method": {"name": "r²SCAN+rVV10", "program": "dft", "known_error": "In our tests on 74 crystals, 83 quadrupole couplings of various elements lay typically 10% from the measured ones, and within 25% four times in five, though small ones can be far off."}, "notes": ["The gradients are for atoms at rest. Vzz is the tensor's principal value of largest size. A coupling is the size of eQVzz/h, for the isotope's tabulated quadrupole moment Q (Stone, IAEA, INDC(NDS)-0833, 2021). A site's number counts its element's sites in the structure's order.", "Our tests had no ²H. Where water or a CH₃, NH₃ or NH₄ group turns, a measured coupling is an average, and can be far smaller.", "The remaining notes are on the crystal's structure and ground state.", "In a crystal of molecules, the gap in r²SCAN+rVV10 was typically 35 to 45% narrower than by G₀W₀ in our tests."], "caution": "Some of these results are doubtful; see the notes after them.", "values": {"sites": {"C1": {"Vzz_1e21_V_per_m2": 2.47, "asymmetry": 0.05}, "C2": {"Vzz_1e21_V_per_m2": -2.02, "asymmetry": 0.41}, "C3": {"Vzz_1e21_V_per_m2": 2.57, "asymmetry": 0.29}, "C4": {"Vzz_1e21_V_per_m2": -2.88, "asymmetry": 0.08}, "C5": {"Vzz_1e21_V_per_m2": 2.84, "asymmetry": 0.23}, "C6": {"Vzz_1e21_V_per_m2": -1.92, "asymmetry": 0.65}, "C7": {"Vzz_1e21_V_per_m2": 2.99, "asymmetry": 0.24}, "C8": {"Vzz_1e21_V_per_m2": -2.34, "asymmetry": 0.12}, "C9": {"Vzz_1e21_V_per_m2": 2.67, "asymmetry": 0.16}, "C10": {"Vzz_1e21_V_per_m2": -2.72, "asymmetry": 0.42}, "C11": {"Vzz_1e21_V_per_m2": 2.7, "asymmetry": 0.25}, "C12": {"Vzz_1e21_V_per_m2": -2.19, "asymmetry": 0.35}, "C13": {"Vzz_1e21_V_per_m2": 0.62, "asymmetry": 0.12}, "C14": {"Vzz_1e21_V_per_m2": 0.65, "asymmetry": 0.97}, "C15": {"Vzz_1e21_V_per_m2": 4.62, "asymmetry": 0.05}, "H1": {"Vzz_1e21_V_per_m2": 2.88, "asymmetry": 0.08, "isotope": "2H", "quadrupole_coupling_size_MHz": 0.199, "highest_NQR_line_MHz": 0.153}, "H2": {"Vzz_1e21_V_per_m2": 2.88, "asymmetry": 0.07, "isotope": "2H", "quadrupole_coupling_size_MHz": 0.199, "highest_NQR_line_MHz": 0.153}, "H3": {"Vzz_1e21_V_per_m2": 2.83, "asymmetry": 0.06, "isotope": "2H", "quadrupole_coupling_size_MHz": 0.196, "highest_NQR_line_MHz": 0.15}, "H4": {"Vzz_1e21_V_per_m2": 3.57, "asymmetry": 0.15, "isotope": "2H", "quadrupole_coupling_size_MHz": 0.247, "highest_NQR_line_MHz": 0.194}, "H5": {"Vzz_1e21_V_per_m2": 2.77, "asymmetry": 0.01, "isotope": "2H", "quadrupole_coupling_size_MHz": 0.192, "highest_NQR_line_MHz": 0.144}, "H6": {"Vzz_1e21_V_per_m2": 2.9, "asymmetry": 0.06, "isotope": "2H", "quadrupole_coupling_size_MHz": 0.2, "highest_NQR_line_MHz": 0.153}, "H7": {"Vzz_1e21_V_per_m2": 2.9, "asymmetry": 0.06, "isotope": "2H", "quadrupole_coupling_size_MHz": 0.2, "highest_NQR_line_MHz": 0.153}, "H8": {"Vzz_1e21_V_per_m2": 2.72, "asymmetry": 0.03, "isotope": "2H", "quadrupole_coupling_size_MHz": 0.188, "highest_NQR_line_MHz": 0.142}, "H9": {"Vzz_1e21_V_per_m2": 2.84, "asymmetry": 0.02, "isotope": "2H", "quadrupole_coupling_size_MHz": 0.196, "highest_NQR_line_MHz": 0.148}, "H10": {"Vzz_1e21_V_per_m2": 2.88, "asymmetry": 0.07, "isotope": "2H", "quadrupole_coupling_size_MHz": 0.199, "highest_NQR_line_MHz": 0.153}, "H11": {"Vzz_1e21_V_per_m2": 2.73, "asymmetry": 0.02, "isotope": "2H", "quadrupole_coupling_size_MHz": 0.188, "highest_NQR_line_MHz": 0.142}, "H12": {"Vzz_1e21_V_per_m2": 2.63, "asymmetry": 0.07, "isotope": "2H", "quadrupole_coupling_size_MHz": 0.182, "highest_NQR_line_MHz": 0.14}, "H13": {"Vzz_1e21_V_per_m2": 2.59, "asymmetry": 0.06, "isotope": "2H", "quadrupole_coupling_size_MHz": 0.179, "highest_NQR_line_MHz": 0.137}, "H14": {"Vzz_1e21_V_per_m2": 2.75, "asymmetry": 0.02, "isotope": "2H", "quadrupole_coupling_size_MHz": 0.19, "highest_NQR_line_MHz": 0.144}, "O1": {"Vzz_1e21_V_per_m2": 14.9, "asymmetry": 0.71, "Vzz_axis": "at 44° to the line to its nearest atom, an H", "isotope": "17O", "quadrupole_coupling_size_MHz": 9.2, "highest_NQR_line_MHz": 2.55}, "O2": {"Vzz_1e21_V_per_m2": -19.4, "asymmetry": 0.87, "Vzz_axis": "at 90° to its shortest bond (to C)", "isotope": "17O", "quadrupole_coupling_size_MHz": 12.0, "highest_NQR_line_MHz": 3.24}, "S1": {"Vzz_1e21_V_per_m2": -23.9, "asymmetry": 0.75, "isotope": "33S", "quadrupole_coupling_size_MHz": 40.2, "highest_NQR_line_MHz": 21.9}, "S2": {"Vzz_1e21_V_per_m2": -27.1, "asymmetry": 0.6, "isotope": "33S", "quadrupole_coupling_size_MHz": 45.5, "highest_NQR_line_MHz": 24.1}}}, "structure": {"cell": {"a": 8.454, "b": 9.064, "c": 9.95, "alpha": 104.05, "beta": 106.06, "gamma": 108.66}, "sites": [["C", "2i", 0.0395, 0.2818, 0.004], ["C", "2i", 0.0459, 0.8271, 0.8142], ["C", "2i", 0.0715, 0.8418, 0.9624], ["C", "2i", 0.0943, 0.3166, 0.3035], ["C", "2i", 0.179, 0.4231, 0.12], ["C", "2i", 0.2064, 0.4408, 0.2687], ["C", "2i", 0.2114, 0.0311, 0.5337], ["C", "2i", 0.2198, 0.9353, 0.6238], ["C", "2i", 0.249, 0.9942, 0.4053], ["C", "2i", 0.267, 0.8004, 0.5847], ["C", "2i", 0.2975, 0.8626, 0.3667], ["C", "2i", 0.3069, 0.7662, 0.4562], ["C", "2i", 0.3107, 0.4666, 0.8073], ["C", "2i", 0.3848, 0.654, 0.8926], ["C", "2i", 0.4264, 0.7574, 0.7983], ["H", "2i", 0.017, 0.2672, 0.8881], ["H", "2i", 0.1807, 0.9532, 0.0522], ["H", "2i", 0.1728, 0.1336, 0.5632], ["H", "2i", 0.2138, 0.4425, 0.5112], ["H", "2i", 0.1733, 0.4185, 0.7243], ["H", "2i", 0.2412, 0.0703, 0.3368], ["H", "2i", 0.2683, 0.5208, 0.097], ["H", "2i", 0.2886, 0.6826, 0.9366], ["H", "2i", 0.3061, 0.3979, 0.8832], ["H", "2i", 0.3326, 0.8351, 0.2694], ["H", "2i", 0.3955, 0.4371, 0.749], ["H", "2i", 0.4683, 0.8902, 0.8602], ["H", "2i", 0.4664, 0.258, 0.2382], ["H", "2i", 0.4891, 0.3036, 0.0111], ["O", "2i", 0.1191, 0.331, 0.4458], ["O", "2i", 0.2645, 0.6988, 0.6659], ["S", "2i", 0.1812, 0.003, 0.7887], ["S", "2i", 0.3934, 0.6129, 0.4189]], "relaxed_in": "r²SCAN+rVV10", "starting_structure": "a measured one from the Crystallography Open Database"}, "ground_state": {"method": "r²SCAN+rVV10", "program": "dft", "energy_above_hull_meV_per_atom": 189, "magnetic_order": "none"}, "notes_on_the_results": {"notes": ["By Löwdin's projections, O1's p orbital along the axis of Vzz holds 1.33 electrons, and the two across it 1.75 each on average; O2's p orbital along the axis of Vzz holds 1.89 electrons, and the two across it 1.43 each on average. These counts move charge from anions to cations, so they compare only between sites with like neighbours, and to about 0.03 electron. In our tests such counts followed large changes of a gradient, but not always those of about 10%.", "Where the asymmetry is near 1, Vzz's sign and axis say little."]}, "run_times": {"this_property": ["r²SCAN+rVV10 single point with electric field gradients (66 atoms, 80 k-points): 32 s on 16 vCPUs (AMD EPYC).", "r²SCAN+rVV10 single point (66 atoms, 80 k-points): 53 s on 16 vCPUs (AMD EPYC).", "Together these used 23 vCPU-minutes."]}}